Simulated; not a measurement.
{"formula": "TiNiSn", "space_group": "F-43m", "property": "the elastic constants, and the bulk, shear and Young's moduli", "method": {"name": "small strains, starting from the crystal as relaxed in BEEF-vdW", "program": "VASP 6.6.1", "run_in": "BEEF-vdW", "as_run": ["VASP strained the relaxed crystal, in BEEF-vdW."], "in_general": "The cell is strained slightly along each independent direction, its atoms are relaxed, and the elastic constants are read from the stresses, in the ground state's own method and magnetic order. The moduli are Hill's means for a dense polycrystal at 0 K. They say how a perfect crystal gives at first, and nothing of when it yields or breaks. Our DFT code, VASP or ABINIT gives the forces and stresses, and our own scripts fit the constants to them. Outside our DFT code they also relax the atoms, and they correct VASP's stress for its cutoff."}, "notes": ["VASP strained the relaxed crystal, in BEEF-vdW."], "values": {"bulk_modulus_in_GPa": 119, "shear_modulus_in_GPa": 65, "Young's_modulus_in_GPa": 165}, "structure": {"cell": {"a": 5.974}, "sites": [["Ti", "4a", 0, 0, 0], ["Ni", "4c", 0.25, 0.25, 0.25], ["Sn", "4b", 0.5, 0.5, 0.5]], "relaxed_in": "BEEF-vdW", "starting_structure": "a calculated one from the Materials Project"}, "notes_on_the_results": {"notes": ["Elastic constants in GPa (atoms relaxed under strains of about 1%): C₁₁ = 209, C₁₂ = 73.7, C₄₄ = 63.2.", "A polycrystal, by Hill's mean: bulk modulus 119 GPa, shear modulus 65.0 GPa, Young's modulus 165 GPa, Poisson's ratio 0.27."]}, "run_times": {"this_calculation": ["The learned potential PET-OMat, finite-difference Hessian to precondition DFT's relaxation, 2 runs (3 atoms): 9 to 11 s each on 4 vCPUs (AMD EPYC).", "VASP, BEEF-vdW relaxation in a fixed cell for the elastic constants, 2 runs (3 atoms, 18×18×18 k-mesh, 2 steps): 7.6 to 7.9 min each on 16 vCPUs (AMD EPYC).", "Together these used 4.2 vCPU-hours."]}}